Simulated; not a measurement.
{"material": "CaRh6As4", "space_group": "P-6m2 (187)", "method": "Plane-wave PAW DFT in our DFT code, on a perfect, fully ordered crystal, which may really be disordered, or stable only at another pressure or temperature. The main method, r²SCAN, relaxed it at 0 K within its space group, and searched its primitive cell for a lower electronic or magnetic state. Its Fermi surface is in r²SCAN, PBEsol, LAK (the meta-GGA of Lebeda, Aschebrock and Kümmel), HSE06 and r²SCAN with spin–orbit coupling, all from that structure and any moments, with no further search. Spin–orbit coupling is left out unless it's named. The interpolated bands were cut into sheets at a row of energies, for a thermal mean at 295 K, and Chambers's formula was summed over the electrons' semiclassical orbits on them, without magnetic breakdown. Except in any section on phonons, the scattering isn't calculated. Every state is assumed to have either the same mean free path λ or the same relaxation time, whose size then cancels from the weak-field Hall coefficient. In r²SCAN with spin–orbit coupling the sheets are the program's coarser ones, since the run with the usual ones failed. The Hall tensors for assumed scattering in r²SCAN with spin–orbit coupling, at 295 K, and any bands' parts of them, come instead from further runs, in which our own code summed the weak-field limit of Chambers's formula over the sheets' triangles, with no orbits. Those sheets were cut at the usual accuracy.", "definitions": "The Hall tensor R is that of E = (R B) × J, and is negative for electrons. Its mean is a third of its trace. The Hall density is 1/|eR|, from that mean, and counts the carriers only for a single round pocket. ρλ is the resistivity times an equal path, and its mean is that of the mean conductivity. The Hall mobility is the size of the mean R over the mean resistivity, so in an anisotropic metal it mixes directions. It's left out where the anisotropy is extreme, or puts it above the mobility for every choice of axes. The ballistic conductance is per area of the named plane. x lies along a, y in the plane of a and b, and z at right angles to both.", "tests": "Our tests, as shares of a Hall tensor's largest component (or of 0.5e-10 m³/C, if that is more), for assumed scattering: in the main method, finer meshes and sheets moved about 4,000 metals' tensors at 0 K by a median 0.3%, about one in 100 by over 10%, and the worst by 56%. Our own sum over the triangles stands in for the orbits where the usual sheets failed, where ρλ differs over tenfold between directions, or where the tensors at 0 and 295 K lie very far apart. In PBEsol, VASP with BoltzTraP2 repeated 131 cells of up to 8 atoms within a median 2.5% for equal paths and 5% for equal times, though a tenth were over about 20% off, and the worst 73%. The finer settings moved the mean transverse magnetoresistance at 100 T nm by a median 0.3% of itself and up to 20%, where it's over 0.001%. HSE06's k-mesh is twice as coarse as the others', and neither it nor the phonons' meshes were tested.", "lab_check": "Our Hall coefficients missed their lab check, which was fixed beforehand for equal paths. In 15 nonmagnetic compounds at room temperature, two of them silicides and none an aluminide, the main method's differed from the measured ones by a median 59%, with one sign wrong, and 5 of 14 elements' signs were wrong too. For equal times the compounds' differed by 57%, with no sign wrong. With the phonons' own scattering they differed by 39%, with no sign wrong, in the 14 that gave a value. Most of the measurements are of films or were read off figures, and three doubtful ones were left out. Other studies of three of our worst misses, which we looked for only afterwards, differ from those used by up to tenfold and lie nearer to ours, so these figures may overstate our errors up to twofold.", "series": ["Crystals in P-6m2 with 1+3 As, 3+3 Rh and 1 X in the primitive cell: Hall coefficients"], "doubts": ["Some of these results are doubtful; see the notes after them."], "with_the_phonons'_scattering": "Its phonons weren't calculated, so its stability is unchecked too.", "Hall_coefficient_at_295_K_for_assumed_scattering_1e-10_m3_C": {"r²SCAN": {"equal_mean_free_paths": {"field along a": -1.16, "field along c": 2.11, "mean": -0.068}, "equal_relaxation_times": {"field along a": -2.11, "field along c": 1.11, "mean": -1.04}}, "PBEsol": {"equal_mean_free_paths": {"field along a": -1.22, "field along c": 1.78, "mean": -0.221}, "equal_relaxation_times": {"field along a": -2.17, "field along c": 0.892, "mean": -1.15}}, "LAK": {"equal_mean_free_paths": {"field along a": -1.02, "field along c": 1.94, "mean": -0.035}, "equal_relaxation_times": {"field along a": -2.1, "field along c": 1.08, "mean": -1.04}}, "HSE06": {"equal_mean_free_paths": {"field along a": -0.554, "field along c": 3.22, "mean": 0.705}, "equal_relaxation_times": {"field along a": -2.16, "field along c": 1.09, "mean": -1.08}}, "r²SCAN with spin–orbit coupling": {"equal_mean_free_paths": {"field along a": -1.09, "field along c": 2.63, "mean": 0.151}, "equal_relaxation_times": {"field along a": -2.13, "field along c": 1.53, "mean": -0.908}}}, "its_mean_for_equal_paths": {"sign": "The methods disagree on its sign.", "range_across_methods_1e-10_m3_C": 0.926, "as_percent_of_their_mean_size": 390.0, "equal_times_give_the_opposite_sign_in": ["HSE06", "r²SCAN with spin–orbit coupling"]}, "from_that_mean": {"PBEsol": {"sign": "as of electrons", "Hall_density_1e22_per_cm3": 28.2, "Hall_density_per_atom": 4.38, "Hall_mobility_for_each_nm_of_path_cm2_V_s": 0.116}}, "by_band_in_r²SCAN_for_equal_paths": {"about": "The bands near the Fermi level, upwards in energy, but for those with next to no part. Two that a screw axis sticks together on a face of the zone count as one.", "bands": [{"percent_of_the_conductivity": 0.0, "part_of_the_mean_Hall_coefficient_1e-10_m3_C": 0.011}, {"percent_of_the_conductivity": 66.3, "part_of_the_mean_Hall_coefficient_1e-10_m3_C": 3.42}, {"percent_of_the_conductivity": 26.5, "part_of_the_mean_Hall_coefficient_1e-10_m3_C": -2.53}, {"percent_of_the_conductivity": 7.1, "part_of_the_mean_Hall_coefficient_1e-10_m3_C": -0.968}]}, "magnetoresistance": {"about": "The rise of the resistivity in a field, in % and to no finer than 0.001, for equal paths. It depends only on the field times the path. A mean is over fields and currents along x, y and z. These values have no lab check.", "transverse_mean": {"r²SCAN": {"100 T nm": 1.4, "1000 T nm": 43.0}, "PBEsol": {"100 T nm": 1.4, "1000 T nm": 42.0}, "LAK": {"100 T nm": 1.4, "1000 T nm": 44.0}, "HSE06": {"100 T nm": 1.5, "1000 T nm": 47.0}, "r²SCAN with spin–orbit coupling": {"100 T nm": 1.4, "1000 T nm": 44.0}}, "longitudinal_mean": {"r²SCAN": {"100 T nm": 0.85, "1000 T nm": 17.0}, "PBEsol": {"100 T nm": 0.85, "1000 T nm": 17.0}, "LAK": {"100 T nm": 0.84, "1000 T nm": 17.0}, "HSE06": {"100 T nm": 0.94, "1000 T nm": 19.0}, "r²SCAN with spin–orbit coupling": {"100 T nm": 0.77, "1000 T nm": 16.0}}, "in_r²SCAN_at_100_T_nm": {"field along x": {"current along x": 0.81, "current along y": 1.3, "current along z": 1.7}, "field along y": {"current along x": 1.3, "current along y": 0.81, "current along z": 1.7}, "field along z": {"current along x": 1.2, "current along y": 1.2, "current along z": 0.93}}}, "Fermi_surface": {"r²SCAN": {"rho_lambda_1e-16_ohm_m2": {"along a": 18.9, "along c": 19.0, "mean": 18.9}, "mean_speed_1e5_m_s": 3.52, "ballistic_conductance_1e15_S_m2": {"(0001)": 0.404, "(10-10)": 0.387, "(11-20)": 0.396, "(10-11)": 0.392}}, "PBEsol": {"rho_lambda_1e-16_ohm_m2": {"along a": 18.9, "along c": 19.1, "mean": 19.0}, "mean_speed_1e5_m_s": 3.36, "ballistic_conductance_1e15_S_m2": {"(0001)": 0.402, "(10-10)": 0.386, "(11-20)": 0.396, "(10-11)": 0.391}}, "LAK": {"rho_lambda_1e-16_ohm_m2": {"along a": 19.1, "along c": 18.6, "mean": 19.0}, "mean_speed_1e5_m_s": 3.56, "ballistic_conductance_1e15_S_m2": {"(0001)": 0.411, "(10-10)": 0.384, "(11-20)": 0.393, "(10-11)": 0.394}}, "HSE06": {"rho_lambda_1e-16_ohm_m2": {"along a": 19.5, "along c": 18.2, "mean": 19.1}, "mean_speed_1e5_m_s": 4.36, "ballistic_conductance_1e15_S_m2": {"(0001)": 0.416, "(10-10)": 0.378, "(11-20)": 0.386, "(10-11)": 0.395}}, "r²SCAN with spin–orbit coupling": {"rho_lambda_1e-16_ohm_m2": {"along a": 19.2, "along c": 20.0, "mean": 19.5}, "mean_speed_1e5_m_s": 3.4, "ballistic_conductance_1e15_S_m2": {"(0001)": 0.386, "(10-10)": 0.378, "(11-20)": 0.385, "(10-11)": 0.378}}}, "at_0_K": {"Hall_coefficient_1e-10_m3_C": {"r²SCAN": {"equal_mean_free_paths": {"field along a": -1.35, "field along c": 1.54, "mean": -0.39}, "equal_relaxation_times": {"field along a": -1.98, "field along c": 1.19, "mean": -0.922}}}, "largest_change_of_a_component_with_finer_meshes_and_sheets_in_r²SCAN": {"equal_mean_free_paths": {"1e-10_m3_C": 0.005, "percent_of_the_largest_component": 0.3}, "equal_relaxation_times": {"1e-10_m3_C": 0.007, "percent_of_the_largest_component": 0.3}}}, "copper_calculated_likewise": {"Hall_coefficient_at_295_K_1e-10_m3_C": {"with_the_phonons'_scattering": {"r²SCAN": -0.399, "PBEsol": -0.389, "RPBE": -0.477}, "equal_mean_free_paths": {"r²SCAN": -0.357, "PBEsol": -0.358, "LAK": -0.35, "HSE06": -0.375}, "equal_relaxation_times": {"r²SCAN": -0.452, "PBEsol": -0.453, "LAK": -0.444, "HSE06": -0.472}}, "transverse_magnetoresistance_at_100_T_nm_percent": {"r²SCAN": 0.027, "PBEsol": 0.027, "LAK": 0.027, "HSE06": 0.028}}, "structure_in_r²SCAN": {"conventional_cell": {"lengths_A": [7.227, 7.227, 3.7741], "angles_deg": [90.0, 90.0, 120.0]}, "primitive_vectors_A": [[7.227, 0.0, 0.0], [-3.6135, 6.2587, 0.0], [0.0, 0.0, 3.7741]], "fractional_sites": [["Ca", 0.0, 0.0, 0.0], ["Rh", 0.5348, 0.4652, 0.0], ["Rh", 0.5348, 0.0696, 0.0], ["Rh", 0.9304, 0.4652, 0.0], ["Rh", 0.2, 0.8, 0.5], ["Rh", 0.2, 0.4, 0.5], ["Rh", 0.6, 0.8, 0.5], ["As", 0.3333, 0.6667, 0.0], ["As", 0.8118, 0.1882, 0.5], ["As", 0.8118, 0.6237, 0.5], ["As", 0.3763, 0.1882, 0.5]]}, "notes_on_the_results": {"doubts": ["In HSE06 the program warned of a possible lower state, with a gap or unpaired spins, though true metals can get that warning too. None was searched for.", "In r²SCAN its bands' parts of the mean Hall coefficient for equal paths nearly cancel, so unequal scattering could change even its sign."]}, "run_times": ["r²SCAN relaxation of the crystal, with a search for lower electronic states, in our DFT code (11 atoms): 133 s on 32 vCPUs (AMD EPYC).", "r²SCAN Fermi sheets at 295 K, with their orbits in a magnetic field, in our DFT code (11 atoms): 476 s on 16 vCPUs (Intel Xeon).", "r²SCAN Fermi sheets at 0 K, with their orbits in a magnetic field, in our DFT code, 2 runs (11 atoms): 27 to 82 s each on 16 vCPUs (Intel Xeon).", "PBEsol Fermi sheets at 295 K, with their orbits in a magnetic field, in our DFT code (11 atoms): 219 s on 16 vCPUs (Intel Xeon).", "LAK Fermi sheets at 295 K, with their orbits in a magnetic field, in our DFT code (11 atoms): 154 s on 16 vCPUs (AMD EPYC).", "HSE06 Fermi sheets at 295 K, with their orbits in a magnetic field, in our DFT code (11 atoms): 232 s on 16 vCPUs (AMD EPYC).", "r²SCAN with spin–orbit coupling Fermi sheets at 295 K, with their orbits in a magnetic field, in our DFT code, in which at least one calculation stopped for want of memory: 299 s on 16 vCPUs (Intel Xeon).", "r²SCAN with spin–orbit coupling Fermi sheets at 295 K, with their orbits in a magnetic field, in our DFT code (11 atoms): 79 s on 16 vCPUs (AMD EPYC).", "r²SCAN with spin–orbit coupling Fermi sheets at 295 K, for the sum over their triangles, in our DFT code, 2 runs (11 atoms): 136 to 389 s each on 16 vCPUs (AMD EPYC, Intel Xeon)."]}